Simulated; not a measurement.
{"formula": "Ba2Pt4SnBi3", "space_group": "P-4m2", "property": "relaxed structure and formation energy", "method": {"name": "r²SCAN+rVV10", "program": "dft"}, "notes": ["A learned potential took the relaxation's first steps, and DFT finished it. No distortion of lower symmetry was looked for, except any that an order of spins or orbitals brings, so the crystal may be unstable against one.", "The values with spin–orbit coupling rest on a further run, with no atom moved. All the others leave it out. In our tests on four compounds of Pb, formation energies lay 0.12 eV per atom below measured enthalpies on average without the coupling, and 0.03 below with it.", "The hull is built from a list of measured and predicted phases of these elements, in the same method. Most of those were relaxed by a learned potential and then loosely by DFT, which in a few left the potential's cell as it was.", "In our tests the cohesive energies of 22 transition metals missed by 0.4 eV per atom on average, and a compound carries its elements' errors in proportion.", "Without spin–orbit coupling, which lowers free atoms of Tl, Pb, Bi and Po, the cohesive energy is too high.", "The states at the Fermi level are averaged over about 0.1 eV.", "A label such as Pt1 counts that element's sites, in the structure's order.", "The formation energy is relative to bcc Ba, fcc Pt, grey Sn and rhombohedral Bi.", "Our list of phases has no other structure of this formula, so none was compared."], "values": {"formation_energy_eV_per_atom": -0.709, "energy_above_hull_meV_per_atom": 34, "cohesive_energy_eV_per_atom": 4.71, "band_gap_eV": 0.0, "states_at_fermi_level_per_eV_per_atom": 0.55, "unenhanced_sommerfeld_coefficient_mJ_per_K2_per_mol_of_atoms": 1.3, "density_g_per_cm3": 11.72, "volume_Å3_per_atom": 25.51, "magnetic_order": "none", "formation_energy_with_spin_orbit_eV_per_atom": -0.632, "band_gap_with_spin_orbit_eV": 0.0, "states_at_fermi_level_with_spin_orbit_per_eV_per_atom": 0.57, "dimensions_of_bonding": 3, "is_polar": false, "nearest_neighbours_Å": {"Pt–Bi": 2.74, "Pt–Sn": 2.74, "Ba–Pt": 3.58}, "neighbours": {"Ba": "8 Pt (4 at 3.58 and 4 at 3.76 Å), 2 Sn at 3.67 Å and 6 Bi (2 at 3.67 and 4 at 3.68 Å) [1 more Bi at 3.94 Å]", "Pt1 and Pt2": "4 Bi at 2.78 Å, 4 Pt at 3.45 Å and 4 Ba at 3.58 Å", "Pt3": "2 Sn at 2.74 Å, 3 Bi (2 at 2.74 and 1 at 2.78 Å) and 4 Ba at 3.76 Å", "Sn": "4 Pt at 2.74 Å, 4 Bi at 3.45 Å and 4 Ba at 3.67 Å", "Bi1": "4 Pt at 2.74 Å, 4 Sn at 3.45 Å and 4 Ba at 3.67 Å", "Bi2": "5 Pt at 2.78 Å and 4 Ba at 3.68 Å [1 more Ba at 3.94 Å]"}, "lowest_mixture_of_other_formulas": [{"formula": "BaPt2Bi2", "space_group": "P2_1/m", "share_of_atoms": 0.5, "formation_energy_eV_per_atom": -0.691, "structure_is_by_analogy": true}, {"formula": "BaPt2SnBi", "space_group": "P2_1/m", "share_of_atoms": 0.5, "formation_energy_eV_per_atom": -0.794, "structure_is_from": "OQMD"}], "energy_above_that_mixture_meV_per_atom": 34}, "structure": {"cell": {"a": 4.879, "c": 10.719}, "sites": [["Ba", "2g", 0, 0.5, 0.2438], ["Pt", "1a", 0, 0, 0], ["Pt", "1b", 0.5, 0.5, 0], ["Pt", "2g", 0, 0.5, 0.6172], ["Sn", "1c", 0.5, 0.5, 0.5], ["Bi", "1d", 0, 0, 0.5], ["Bi", "2g", 0, 0.5, 0.8761]], "relaxed_in": "r²SCAN+rVV10", "before_relaxation": {"source": "a calculated one from the Alexandria database", "space_group": "P-4m2", "cell": {"a": 4.938, "c": 10.919}, "sites": [["Ba", "2g", 0, 0.5, 0.2414], ["Pt", "1a", 0, 0, 0], ["Pt", "1b", 0.5, 0.5, 0], ["Pt", "2g", 0, 0.5, 0.6186], ["Sn", "1c", 0.5, 0.5, 0.5], ["Bi", "1d", 0, 0, 0.5], ["Bi", "2g", 0, 0.5, 0.876]]}}, "notes_on_the_results": {"notes": ["No lower state came from starting with parallel or opposed spins."], "on_the_method": {"known_error": "On compounds with a large volume per atom in our tests, it missed measured formation enthalpies by 0.06 eV per atom and volumes by 1.7% on average. Its competing phases and elements may have used any of our builds. Put on one zero, their energies agreed within 0.13 meV per atom in nine of ten, but about one magnetic run in fifty ended in another state."}}, "run_times": {"relaxation_and_ground_state": ["The learned potential PET-MAD, first guess at the structure, which DFT may not use (10 atoms): 11 s on 4 vCPUs (AMD EPYC).", "r²SCAN+rVV10 single point, 9 runs (10 atoms): from 14 s (128 k-points, light settings) to 29 s (128 k-points, spin-polarised, light settings) on 4 vCPUs (AMD EPYC), summing to 3.3 min.", "r²SCAN+rVV10 single point, 2 runs (20 atoms, 64 k-points, spin-polarised, light settings): 15 to 21 s each on 16 vCPUs (AMD EPYC).", "r²SCAN+rVV10 relaxation (10 atoms, 144 k-points, 5 steps): 14 s on 16 vCPUs (AMD EPYC).", "r²SCAN+rVV10 single point with band energies (10 atoms, 192 k-points, bands at 101 k-points): 15 s on 16 vCPUs (AMD EPYC).", "r²SCAN+rVV10 single point with density of states (10 atoms, 72 k-points, 576-point k-mesh for the density of states): 15 s on 16 vCPUs (AMD EPYC).", "r²SCAN+rVV10+SOC single point with density of states (10 atoms, 72 k-points, 576-point k-mesh for the density of states): 32 s on 16 vCPUs (AMD EPYC).", "Together these used 44 vCPU-minutes."]}}